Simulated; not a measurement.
{"step": "CHNH* → CH* + NH*", "face": "Ir(111)", "about": "Part of a network of reactions for the thermal atomic layer deposition of Ir on itself. The slab was cut from the crystal at rev-vdW-DF2's lattice (a = 3.859 Å), and is 11.1 Å thick, with its lowest 67% of atoms held. In rev-vdW-DF2's tests of this slab with Cl, CO and an adatom, a finer k-mesh than the energies' moved an energy of adsorption by up to 0.02 eV (1.0%), a wider cell (where the site was the same) by 0.05 eV (2.3%), and more held layers by 0.06 eV (2.9%), where the percentages are of those energies' mean size.", "method": "Plane-wave PAW DFT in our DFT code. rev-vdW-DF2 made the structures and vibrations, from starts that learned potentials proposed, and r²SCAN+rVV10, optB88-vdW and RPBE are single points on those structures. optB88-vdW is close kin to rev-vdW-DF2, so their agreement shows little, and RPBE has no dispersion, so it binds large fragments too weakly. A star marks what is adsorbed. Each fragment is alone in its cell on a clean face, where a film that grows is crowded and rough. Energies are electronic, with no zero-point energy unless they say so. The slab is Ir96, with its lowest 64 atoms held, in a cell of 1.03 nm² by 27.5 Å, with a dipole correction. Its k-mesh is 2×2 shifted for structures and 3×3 shifted for energies, which are extrapolated from a Gaussian smearing of 0.2 eV. Each energy had a search for lower electronic states. rev-vdW-DF2's also tested for a magnet, and the other methods have spin only where it found one. Wavenumbers are with the slab held still, so by the reduced mass the stretch of a bond to one of its atoms is too low, by up to about half where that atom is much the lighter. Reactants and products are each at their lowest found, and apart, from runs that aren't among those timed here. Atoms count as bonded within 1.22 times the sum of their covalent radii plus 0.1 Å, and hollows of different stacking aren't told apart.", "search": "The learned potential PET-MAD began 18 scans and 40 guesses with the bonds half made, and refined the lowest, which it also tried at 24 other places. Another learned potential climbed from 32 copies of the lowest tops. DFT tried 3 of the lowest paths, and a lower one may exist. Moves between sites and conformers are taken to be faster than the step. One calculator jumped between all these structures, which is the likely cause of any warning on its trajectory's energy.", "known_errors": ["Against 15 barriers of small molecules on Ru, Rh, Ir and NiAl, derived from measurements (three are those of functionals that match molecular beams, one of them RPBE), the mean absolute error was 0.41 eV (46% of the mean size) in rev-vdW-DF2, 0.50 (55%) in r²SCAN+rVV10, 0.35 (39%) in optB88-vdW and 0.16 (18%) in RPBE. On average rev-vdW-DF2 put the 7 from the gas 0.56 eV (77%) too low, the 5 splittings on the surface 0.29 eV (31%) too low and the 3 recombinations 0.28 eV (22%) too high. In rev-vdW-DF2, 29 differences between them of over 0.2 eV (0.87 on average) were 58% off, and 86% had the right sign. So rev-vdW-DF2 missed our pass mark (0.2 eV and 25%, with differences under 50% off and 85% right in sign). RPBE met it. Trends between faces are barely tested. No measured case had a halogen, a precursor or a large ligand, or was on Mo or a silicide.", "A random 162 steps were searched again on PET-MAD alone, about three times as hard and from another seed. In rev-vdW-DF2 its top was over 0.1 eV lower (about 14% of a typical barrier) in 24, and that much higher in 11. Only 10 of the lower ones were converged saddles that lead to the products, and those were at most 0.5 eV lower.", "As a test of the program alone, VASP made r²SCAN+rVV10 single points on the same structures for 1099 steps of smaller fragments without spin. Its barriers differed from our DFT code's by a mean 0.004 eV (0.6% of their mean size), and by at most 0.03."], "outcome": "The top is a saddle that was converged on DFT's forces, with a negative curvature along its mode. DFT relaxations from its two sides gave the structures before and after it. Those could stop at 0.05 eV/Å, so either may be a shelf and no true minimum.", "top_above_the_reactants_eV": {"rev-vdW-DF2": 1.37, "r²SCAN+rVV10": 1.42, "optB88-vdW": 1.47, "RPBE": 1.49, "range": "0.12 eV, 8% of their mean size (0.10 eV without RPBE)"}, "reaction_energy_eV": {"rev-vdW-DF2": -0.63, "r²SCAN+rVV10": -0.72, "optB88-vdW": -0.53, "RPBE": -0.49, "range": "0.23 eV, 39% of their mean size (0.19 eV without RPBE)", "signs": "agree"}, "rates": {"about": "By transition-state theory, at kT/h over the highest in free energy of the top and the two sides, with no tunnelling, diffusion or count of equivalent paths. Where two fragments meet, a constant is per site, and is to be multiplied by both coverages. The adsorbate's atoms vibrate harmonically on a rigid slab, with imaginary modes and those under 50 cm⁻¹ raised to that, which understates the entropy of what is loosely bound.", "°C": [200, 300, 400], "forward": {"rev-vdW-DF2_zero_point_change_to_the_top_eV": -0.1, "rev-vdW-DF2_prefactor_over_the_top_at_300_°C_per_s": "4.2e+12", "log10_rate_constant_per_s": {"rev-vdW-DF2": [-0.9, 1.5, 3.2], "r²SCAN+rVV10": [-1.5, 1.0, 2.8], "optB88-vdW": [-2.0, 0.6, 2.4], "RPBE": [-2.3, 0.4, 2.3], "range": [1.4, 1.1, 0.9], "range_without_RPBE": [1.1, 0.9, 0.8]}}, "backward": {"rev-vdW-DF2_zero_point_change_to_the_top_eV": -0.04, "rev-vdW-DF2_prefactor_over_the_top_at_300_°C_per_s": "1.3e+13", "log10_rate_constant_per_s": {"rev-vdW-DF2": [-7.8, -4.1, -1.5], "r²SCAN+rVV10": [-9.4, -5.4, -2.6], "optB88-vdW": [-7.8, -4.1, -1.5], "RPBE": [-7.6, -4.0, -1.4], "range": [1.8, 1.4, 1.2], "range_without_RPBE": [1.6, 1.3, 1.1]}}}, "in_rev-vdW-DF2": {"apart": {"CHNH*": "C to 1 Ir; N to 1 Ir", "CH*": "C to 3 Ir", "NH*": "N to 3 Ir"}, "along_the_path": {"before": {"eV_against_the_top_on_the_structures_mesh": -1.18, "parting_C1–N3_Å": 1.37, "bonded": "C to 2 Ir; N to 2 Ir"}, "top": {"eV_against_the_top_on_the_structures_mesh": 0.0, "parting_C1–N3_Å": 1.91, "bonded": "C to 3 Ir; N to 2 Ir"}, "after": {"eV_against_the_top_on_the_structures_mesh": -1.78, "parting_C1–N3_Å": 2.91, "bonded": "C to 3 Ir; N to 3 Ir"}}, "at_the_top": {"bonds_to_the_slab_Å": {"C1–Ir(s)": [1.98, 2.05, 2.29], "N3–Ir(s)": [2.0, 2.06]}, "own_bonds_Å": {"C1–H2": 1.09, "N3–H4": 1.03}, "bader_charge_e": -0.59, "bader_charges_e": {"C1": -0.26, "H2": 0.11, "N3": -0.83, "H4": 0.39}, "work_function_eV": {"clean": 5.75, "with_it": 5.2}, "d_band_centre_of_the_bonded_atoms_when_clean_eV": -2.13, "largest_move_of_a_slab_atom_Å": 0.17, "wavenumbers_cm-1": "602i 224 392 466 498 618 639 757 869 911 3047 3289", "structure_Å": "C1 0.00 0.00 1.38; H2 -0.26 -0.18 2.43; N3 1.13 1.52 1.60; H4 1.05 2.22 2.36; Ir(s) 1.14 -0.92 0.05; Ir(s) -0.33 1.60 0.15; Ir(s) -1.66 -0.85 0.06; Ir(s) 2.47 1.52 0.13"}}, "run_times": ["a search for a fragment's poses with the learned potential PET-MAD (100 atoms): 229 s on 16 vCPUs (AMD EPYC).", "a search for a step's saddles with the learned potential PET-MAD (100 atoms): 871 s on 16 vCPUs (AMD EPYC).", "rev-vdW-DF2 search for a saddle and its ends in our DFT code, with the learned potential PET-MAD choosing the steps (100 atoms): 1,147 s on 16 vCPUs (AMD EPYC).", "rev-vdW-DF2 relaxation of a slab in our DFT code (96 atoms): 58 s on 16 vCPUs (AMD EPYC).", "rev-vdW-DF2 single point on a slab in our DFT code, with a search for lower electronic states, 3 runs (96 to 100 atoms): 30 to 603 s each on 16 vCPUs (AMD EPYC).", "r²SCAN+rVV10 single point on a slab in our DFT code, with a search for lower electronic states, 2 runs (96 to 100 atoms): 206 to 304 s each on 16 vCPUs (AMD EPYC).", "optB88-vdW single point on a slab in our DFT code, with a search for lower electronic states, 2 runs (96 to 100 atoms): 52 to 91 s each on 16 vCPUs (AMD EPYC).", "RPBE single point on a slab in our DFT code, with a search for lower electronic states, 2 runs (96 to 100 atoms): 39 to 77 s each on 16 vCPUs (AMD EPYC).", "searches for saddles and their ends with a learned potential, and not DFT (100 atoms): 11 s on one shared H100.", "rev-vdW-DF2 force constants of an adsorbate by finite differences in our DFT code (100 atoms): 704 s on 16 vCPUs (AMD EPYC)."]}